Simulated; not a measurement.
{"formula": "PdAg2F", "space_group": "P4/mmm", "property": "orbital make-up of the electronic states", "method": {"name": "r²SCAN, with Löwdin's projections of the states", "program": "our DFT code", "known_error": "In our tests on 61 crystals, our DFT code and VASP agreed within 0.05 eV on a centre and 1 point on a share nine times in ten, but another choice of orbitals often changes a share by 10 to 60% of itself, and typically moves a centre by 0.1 eV, or by 0.3 for an early metal's d and 0.7 for a metal's p."}, "notes": ["Our DFT code projects the states on free atoms' orbitals, made orthogonal by Löwdin's method, and our own script averages over energy, so counts and shares are approximate.", "A shell's centre is the mean energy of the middle 80% of its filled states, over all its element's atoms, and its marks are the means around their 10% and 90% points. Its count includes its share of the bonds, so a formally empty shell has one too.", "What a shell has below the lowest energy that is counted, as in the 2s bands of N, O and F, is left out, so its count can be short.", "Energies are from the Fermi level, and states are counted down to −12 eV. A shell may have gaps between its marks, so its centre is a mean and needn't be a level. Weight in a distant band can pull a mark far out, and the centre too.", "Densities of states are of both spins, and are converged to about 5%, except beside narrow peaks and in dips. Those at the Fermi level are averaged over about 0.1 eV, so beside a steep edge they take in its tail.", "The rest of the states lies in shells that aren't named, such as most elements' outer s, or in no orbital, as between the atoms. Most metals' empty p shells aren't projected on, so their neighbours' counts and shares take in part of that weight."], "values": {"filled_shells": {"Pd 4d": {"electrons_per_atom": 9.5, "centre_eV": -1.88, "lower_mark_eV": -4.2, "upper_mark_eV": -0.6}, "Ag 4d": {"electrons_per_atom": 9.9, "centre_eV": -3.53, "lower_mark_eV": -5.0, "upper_mark_eV": -1.9}, "F 2p": {"electrons_per_atom": 5.7, "centre_eV": -4.54, "lower_mark_eV": -6.1, "upper_mark_eV": -2.3}}, "states_at_the_fermi_level_per_eV_per_atom": 0.22, "mean_states_per_eV_per_atom_in_ranges_from_the_fermi_level": {"−1.5 to 0 eV": 0.97, "−0.3 to 0 eV": 0.25, "0 to 0.3 eV": 0.21, "0 to 1.5 eV": 0.18}, "shares_at_the_fermi_level_percent": {"Pd 4d": 52, "Ag 4d": 10, "F 2p": 4, "the rest": 33}, "states_at_the_fermi_level_per_eV_per_atom_of_its_element": {"Pd 4d": 0.46, "Ag 4d": 0.045, "F 2p": 0.039}}, "structure": {"cell": {"a": 2.83, "c": 7.286}, "sites": [["Pd", "1a", 0, 0, 0], ["Ag", "2h", 0.5, 0.5, 0.2757], ["F", "1b", 0, 0, 0.5]], "relaxed_in": "r²SCAN", "starting_structure": "a calculated one from the Alexandria database"}, "ground_state": {"method": "r²SCAN", "program": "our DFT code", "energy_above_hull_meV_per_atom": 41, "magnetic_order": "none"}, "notes_on_the_results": {"notes": ["Within 1.5 eV of the Fermi level the density of states, per eV and atom and averaged over about 0.1 eV, is highest (2.17) at −0.65 eV. It stays above half of that from −1.03 to −0.53 eV. Within 1.5 eV of the Fermi level it is lowest (0.16) at the upper end of that range."]}, "run_times": {"this_property": ["Our DFT code, r²SCAN single point with density of states (4 atoms, 845 k-points, 4,761-point k-mesh for the density of states): 19 s on 4 vCPUs (Intel Xeon)."]}}